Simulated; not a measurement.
{"formula": "MoNiPt6", "space_group": "C2/m", "property": "orbital make-up of the electronic states", "method": {"name": "r²SCAN, with Löwdin's projections of the states", "program": "our DFT code", "known_error": "In our tests on 61 crystals, our DFT code and VASP agreed within 0.05 eV on a centre and 1 point on a share nine times in ten, but another choice of orbitals often changes a share by 10 to 60% of itself, and typically moves a centre by 0.1 eV, or by 0.3 for an early metal's d and 0.7 for a metal's p."}, "notes": ["Our DFT code projects the states on free atoms' orbitals, made orthogonal by Löwdin's method, and our own script averages over energy, so counts and shares are approximate.", "A shell's centre is the mean energy of the middle 80% of its filled states, over all its element's atoms, and its marks are the means around their 10% and 90% points. Its count includes its share of the bonds, so a formally empty shell has one too.", "Energies are from the Fermi level, and states are counted down to −12 eV, or −17 for Mo 4d. A shell may have gaps between its marks, so its centre is a mean and needn't be a level. Weight in a distant band can pull a mark far out, and the centre too.", "Densities of states are of both spins, and are converged to about 5%, except beside narrow peaks and in dips. Those at the Fermi level are averaged over about 0.1 eV, so beside a steep edge they take in its tail.", "The rest of the states lies in shells that aren't named, such as most elements' outer s, or in no orbital, as between the atoms. Most metals' empty p shells aren't projected on, so their neighbours' counts and shares take in part of that weight.", "These states are calculated without spin–orbit coupling, which would split Pt 5d.", "The remaining notes are on the crystal's structure and ground state.", "A non-collinear magnetic order, of which none was calculated, may be lower.", "r²SCAN can give a metal moments that are too large, or that the real one lacks, and can choose the wrong order."], "caution": "The crystal's structure or ground state is in some doubt; see the notes after the results.", "values": {"filled_shells": {"Mo 4d": {"electrons_per_atom": 5.1, "centre_eV": -3.51, "lower_mark_eV": -6.6, "upper_mark_eV": -0.7}, "Ni 3d": {"electrons_per_atom": 8.7, "centre_eV": -2.06, "lower_mark_eV": -4.1, "upper_mark_eV": -0.7}, "Pt 5d": {"electrons_per_atom": 8.9, "centre_eV": -3.74, "lower_mark_eV": -6.3, "upper_mark_eV": -0.9}}, "states_at_the_fermi_level_per_eV_per_atom": 0.81, "mean_states_per_eV_per_atom_in_ranges_from_the_fermi_level": {"−1.5 to 0 eV": 1.13, "−0.3 to 0 eV": 0.86, "0 to 0.3 eV": 0.81, "0 to 1.5 eV": 0.77}, "shares_at_the_fermi_level_percent": {"Pt 5d": 59, "Ni 3d": 16, "Mo 4d": 15, "the rest": 10}, "states_at_the_fermi_level_per_eV_per_atom_of_its_element": {"Mo 4d": 0.99, "Ni 3d": 1.03, "Pt 5d": 0.63}}, "structure": {"cell": {"a": 8.775, "b": 3.875, "c": 7.777, "beta": 116.64}, "sites": [["Mo", "2a", 0, 0, 0], ["Ni", "2c", 0, 0, 0.5], ["Pt", "4i", 0.2492, 0, 0.8735], ["Pt", "4i", 0.2531, 0, 0.3778], ["Pt", "4i", 0.4981, 0, 0.753]], "relaxed_in": "r²SCAN", "starting_structure": "a calculated one from the Alexandria database"}, "ground_state": {"method": "r²SCAN", "program": "our DFT code", "energy_above_hull_meV_per_atom": 14, "magnetic_order": "ferromagnetic", "kind_of_order_is_decided_in_this_method": false}, "notes_on_the_results": {"notes": ["Within 1.5 eV of the Fermi level the density of states, per eV and atom and averaged over about 0.1 eV, is highest (1.32) at −0.65 eV. Within 1.5 eV of the Fermi level it is lowest (0.58) at the upper end of that range.", "The remaining notes are on the crystal's structure and ground state.", "The magnetic order is undecided, since the lowest states are too close to rank with confidence."]}, "run_times": {"this_property": ["Our DFT code, r²SCAN single point with density of states (8 atoms, 11×11×11 k-mesh, 19×19×19 k-mesh for the density of states, spin-polarised): 3.9 min on 16 vCPUs (AMD EPYC)."]}}